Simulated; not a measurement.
{"material": "amorphous Al₃₉Sr₂₆Hf₂₃Sc₁₂ oxide", "family": "amorphous high-κ oxides", "design": {"base": "Al", "second": "Hf", "second_percent": 23, "third": "Sc", "third_percent": 12, "fourth": "Sr", "fourth_percent": 26, "nitrogen": 0}, "nominal_atomic_percent": {"Al": 15.69, "Hf": 9.26, "O": 59.76, "Sc": 4.83, "Sr": 10.46}, "method": "The learned potential PET-MAD-S 1.6 cooled 6 melts of about 97 atoms (starting temperature 4300 to 4500 K) at 95 to 98 K/ps, with its pressure corrected to DFT's, to 45% of their starting temperature, and then to 300 K in a few ps. r²SCAN+rVV10 then relaxed each glass's atoms and volume at 0 K. Springs kept the hot anions from pairing. So fast a quench leaves more disorder than a real glass has, and the composition may really crystallise or unmix. VASP then calculated the cells in r²SCAN+rVV10 at one k-point, without spin. A cell counts as relaxed if no force is over 0.15 eV/Å. A learned potential proposes how the ions follow a strain or a field, and directions in which it slides are pinned. That can leave one cell's modulus a fifth too high. The moduli are Voigt's averages, an upper bound. Neighbours are counted within 1.32 times the cation's usual distance to its three nearest anions, and their means are over the cations. The mean bond length averages each kind of bond's median. The formation energy is from the elements' crystals and molecules, whose runs had their own cutoff and k-meshes, with no correction. The electrons' responses are plain r²SCAN's. The spectrum is of independent electrons on a finer mesh, with the empty bands raised by HSE06's shift. Tauc's line is fitted where α is 30,000 to 200,000 per cm, and no gap is given where it ends well below the cells' lowest transitions. The index is at 633 nm, from ε∞ in a finite field, with that spectrum's dispersion.", "check_against_measurements": {"summary": "Against measurements on dense films and bulk glasses of oxides and oxynitrides, this method's mean error, and its root-mean-square error in a change, were: density 1% low and 5% (45 cases); Young's modulus 18% low and 21% (29 cases); index 1% high and 3% (34 cases); dielectric constant κ 3% low and 37% (76 cases); Tauc gap 13% low and 23% (31 cases, and 1 with no value). Over amorphous materials of all sorts, they were 1% high and 2% for 50 bond lengths, and 1% high and 13% for 53 coordination numbers. No formation energy or thermal conductivity was compared.", "properties": {"density": {"bar": "met", "least_change_taken_as_resolved": "12%"}, "Young's modulus": {"bar": "missed, with an error in a change of 21% (23% among films), against a bar of 11% and 64% for predicting no change", "least_change_taken_as_resolved": "26%"}, "refractive index": {"bar": "missed, with an error in a change of 4.1% among films, against a bar of 3.5% and 19% for predicting no change", "least_change_taken_as_resolved": "7%"}, "dielectric constant κ": {"bar": "missed, with an error in a change of 37% (45% among films), against a bar of 15% and 90% for predicting no change", "least_change_taken_as_resolved": "57%"}, "Tauc gap": {"bar": "missed, with an error in a change of 23%, against a bar of 9% and 39% for predicting no change", "least_change_taken_as_resolved": "26%"}, "mean bond length": {"bar": "missed, with an error in a change of 2.7% among films, against a bar of 2% and 22% for predicting no change", "least_change_taken_as_resolved": "4%"}, "mean coordination number": {"bar": "missed, with an error in a change of 13% (15% among films), against a bar of 10% and 69% for predicting no change", "least_change_taken_as_resolved": "17%"}}}, "density_g_per_cm3": {"mean": 5.125, "standard_error": 0.034, "cells": 6}, "youngs_modulus_gpa": {"mean": 102.072, "standard_error": 7.787, "cells": 5}, "refractive_index": {"mean": 1.831, "standard_error": 0.006, "cells": 4}, "static_dielectric_constant": {"mean": 12.674, "standard_error": 0.263, "cells": 4}, "tauc_gap_ev": {"mean": 5.576, "standard_error": 0.031, "cells": 4}, "mean_coordination": {"mean": 5.536, "standard_error": 0.05, "cells": 6}, "mean_bond_length_angstrom": {"mean": 2.168, "standard_error": 0.008, "cells": 6}, "formation_energy_ev_per_atom": {"mean": -3.453, "standard_error": 0.008, "cells": 6}, "reuss_lower_bound_on_youngs_modulus_gpa": 90.933, "neighbours": {"Al": {"O": {"number": 4.228, "median_distance_angstrom": 1.778}}, "Hf": {"O": {"number": 5.926, "median_distance_angstrom": 2.079}}, "O": {"Al": {"number": 1.115, "median_distance_angstrom": 1.778}, "Hf": {"number": 0.917, "median_distance_angstrom": 2.079}, "Sc": {"number": 0.45, "median_distance_angstrom": 2.105}, "Sr": {"number": 1.246, "median_distance_angstrom": 2.606}}, "Sc": {"O": {"number": 5.607, "median_distance_angstrom": 2.105}}, "Sr": {"O": {"number": 7.131, "median_distance_angstrom": 2.606}}}, "spectrum": {"note": "Near and below the gap it includes the defect states that so fast a quench leaves.", "photon_energy_ev": [4.6, 5.1, 5.6, 6.1, 6.6, 7.1, 7.6, 8.1, 8.6], "epsilon_2": [0.0, 0.002, 0.056, 0.23, 0.744, 1.594, 2.516, 3.196, 3.528]}, "notes_on_the_results": {"remarks": ["Cell 6 gave no elastic constants. They came out unstable, which this method's noise can cause.", "HSE06's highest filled and lowest empty levels at Γ, which may be a defect's, lie 5.14, 5.03, 5.17, 5.16 eV apart in the cells. It puts the six levels on each side of the gap 1.19 eV further apart, on average, than r²SCAN does.", "Tauc's line is fitted to the cells' mean r²SCAN spectrum of independent electrons, raised by that much, where α is 30,000 to 200,000 cm⁻¹. α first reaches 10,000 cm⁻¹ at 5.70 eV and 100,000 cm⁻¹ at 6.55 eV.", "The cells' own indices are 1.815, 1.827, 1.840, 1.841, and those cells' mean density is 5.147 g/cm³."]}, "run_times": ["melt and quench on the learned potential PET-MAD-S 1.6 (with VASP's single points, to correct its pressure), 6 runs (97 to 99 atoms): 5,646 to 6,748 s each on 4 vCPUs (AMD EPYC).", "r²SCAN+rVV10 relaxation in VASP, 6 runs (97 to 99 atoms): 391 to 1,497 s each on 16 vCPUs (AMD EPYC, Intel Xeon).", "r²SCAN response to a field in VASP, 4 runs (97 to 99 atoms): 1,035 to 1,874 s each on 16 vCPUs (AMD EPYC, Intel Xeon).", "r²SCAN+rVV10 force constants in VASP, 4 runs (97 to 99 atoms): 534 to 1,041 s each on 16 vCPUs (AMD EPYC, Intel Xeon).", "r²SCAN+rVV10 elastic constants in VASP, 5 runs (97 to 99 atoms): 1,187 to 2,754 s each on 16 vCPUs (AMD EPYC, Intel Xeon).", "HSE06 levels in VASP, 4 runs (97 to 99 atoms): 133 to 271 s each on 16 vCPUs (AMD EPYC, Intel Xeon).", "r²SCAN optical spectrum in VASP, 4 runs (97 to 99 atoms): 761 to 1,243 s each on 16 vCPUs (AMD EPYC).", "r²SCAN+rVV10 elastic constants in VASP, with no result: 1,910 s on 16 vCPUs (Intel Xeon)."]}